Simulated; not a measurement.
{"material": "R-3m PtCoO₂(0001) on P6₃/mmc Ti₂AlC(0001)", "family": "joints between two conductors", "design": {"substrate": "Ti2AlC", "film": "PtCoO2", "fit": 1}, "method": "One abrupt interface between two stoichiometric slabs in vacuum, at 0 K, with the film strained to the substrate. Indices are on the axes of each space group's standard setting. Each crystal was relaxed beforehand in r²SCAN+rVV10 in VASP. The learned potential PET-MAD ranked its faces and endings, and with D3 chose the arrangement, and but for magnetic metals and some other magnets set the film's thinning and inner displacements and each slab's far face, which DFT holds as they are. r²SCAN+rVV10 in our DFT code (PAW, 480 eV, dipole correction) relaxed up to 6 Å on each side of the interface, and the same atoms of each slab alone, for up to three pairs of endings. The values are those of the pair with the highest work of separation less the cost of its two cuts, which is the potential's less what the bare slabs gain in DFT.", "check_against_measurements": {"summary": "The works were compared with published values for 30 pairs. The 6 pairs of solid elements, whose values rest on estimated surface energies, were 0.27 J/m² off (root mean square), but the 24 of a metal on a carbide, nitride or boride, mostly measured as liquid drops and then raised by 28% (the median by which the solid metals' calculated surface energies exceed their liquids' measured surface tensions), were 1.3 J/m² too high on average, and their differences hardly beat predicting none (1.15 against 1.26 J/m²). The work functions of 41 faces, nearly all of elements, were 0.31 eV off, and 0.11 eV too low on average. Works between other compounds, and the distance, are unchecked. About a fifth of the library was added after this comparison: most of its magnets, ordered alloys and semimetals, every crystal of over 24 atoms, and those with Pr, Nd or a noble gas.", "properties": {"work of separation": {"bar": "missed, with an error in a change of 1.18 J/m², against a bar of 0.45 and 1.44 for predicting no change", "least_change_taken_as_resolved": "1.45 J/m²"}, "contact potential": {"bar": "missed, with an error in a change of 0.41 eV, against a bar of 0.30 and 0.82 for predicting no change", "least_change_taken_as_resolved": "0.45 eV"}}}, "warnings": ["Nothing tests how far the two crystals would react in time, or whether this interface could be grown. Other faces, endings or oxygen contents can give very different values."], "substrate": {"formula": "Ti2AlC", "space_group": "P6_3/mmc", "lattice_lengths_A": [3.052, 3.052, 13.682], "face": "(0001)", "cells_in_the_ending": 1, "outer_planes_before_relaxing": "Ti, C at 1.1 Å, Ti at 2.3 Å", "on_the_relaxed_bare_face": "each element's outermost atom lies at a depth of 0.0 Å for Ti, 1.1 Å for C and 4.6 Å for Al", "bare_work_function_eV": 4.82}, "film": {"formula": "PtCoO2", "space_group": "R-3m", "lattice_lengths_A": [2.815, 2.815, 17.819], "face": "(0001)", "cells_in_the_ending": 1, "outer_planes_before_relaxing": "Pt, O at 2.0 Å, Co at 3.0 Å", "on_the_relaxed_bare_face": "each element's outermost atom lies at a depth of 0.0 Å for Pt, 2.1 Å for O and 3.1 Å for Co", "note": "The lattice lengths are the unstrained crystal's, and the bare levels the strained film's.", "bare_work_function_eV": 5.71}, "fit": "9 cells of PtCoO₂(0001) on 7 of Ti₂AlC(0001), with [11-20] along [5-4-10], in 56.5 Å² and 128 atoms; the film is strained by −4.4% and −4.4% in the plane and +2.0% along its normal", "values": {"work_of_separation_J_per_m2": 7.62, "shortest_distance_across_A": 2.37, "contact_potential_eV": 0.89}, "standard_errors": {}, "definitions": {"work_of_separation_J_per_m2": "The energy to part the interface into two relaxed slabs, with the film still strained.", "shortest_distance_across_A": "The shortest distance between an atom of the substrate and one of the film.", "contact_potential_eV": "The film's work function less the substrate's, on the bare faces that join."}, "search": ["the learned potential PET-MAD, with D3's dispersion, relaxed 64 placings of 4 pairs of endings, and has a work of separation of 7.42 J/m² for this one", "Ti₂AlC ends, before relaxing and in one cell of its face, in Ti, C at 1.1 Å, Ti at 2.3 Å", "PtCoO₂ ends, before relaxing and in one cell of its face, in Pt, O at 2.0 Å, Co at 3.0 Å"], "other_endings": ["in the same DFT with PtCoO₂ ending in O, Co at 1.0 Å, O at 1.9 Å, which ranks 1.19 J/m² behind: contact potential +3.18 eV and work of separation 6.52 J/m², with a bare work function of 8.00 eV for PtCoO₂ and O–Ti nearest across (its joined cell's furthest atom, of O, moved 0.42 Å)", "in the same DFT with Ti₂AlC ending in Al, Ti at 2.3 Å, which ranks 1.46 J/m² behind: contact potential +1.43 eV and work of separation 6.19 J/m², with a bare work function of 4.28 eV for Ti₂AlC and Pt–Al nearest across (its joined cell's furthest atom, of Al, moved 0.85 Å)"], "bonding": "shortest distance across 2.37 Å (Pt–Ti, the film's atom first); contacts within 1.17 times their covalent radii and 0.7 Å of both atoms' shortest: Pt–Ti 33.6 per nm² at 2.37–3.00 Å", "structure": {"cell_A": [[-1.526, 7.929, 0.0], [-6.104, -5.286, 0.0], [0.0, 0.0, 38.4]], "symbols": "Al Ti C Ti Al Ti C Ti Al Ti C Ti Al Ti C Ti Al Ti C Ti Al Ti C Ti Al Ti C Ti Al Ti C Ti Al Ti C Ti Al Ti C Ti Al Ti C Ti Al Ti C Ti Al Ti C Ti Al Ti C Ti O Co O Pt O Co O Pt O Co O Pt O Co O Pt O Co O Pt O Co O Pt O Co O Pt O Co O Pt O Co O Pt O Co O Pt O Co O Pt O Co O Pt O Co O Pt O Co O Pt O Co O Pt O Co O Pt O Co O Pt O Co O Pt", "substrate_atoms": 56, "positions_from_the_learned_potential_A": [[-4.57, -0.88, 7.3], [-3.05, -1.76, 9.53], [-4.58, -2.64, 10.69], [-4.58, -0.88, 11.84], [-3.05, -1.76, 14.09], [-4.57, -0.87, 16.34], [-4.57, -2.63, 17.5], [-3.03, -1.7, 18.67], [-6.1, 1.76, 7.3], [-4.58, 0.88, 9.53], [-6.1, -0.0, 10.69], [-6.1, 1.76, 11.84], [-4.58, 0.88, 14.09], [-6.11, 1.75, 16.34], [-6.12, -0.02, 17.5], [-4.63, 0.92, 18.67], [-3.05, 1.76, 7.3], [-1.52, 0.88, 9.53], [-3.05, -0.0, 10.69], [-3.05, 1.76, 11.84], [-1.53, 0.88, 14.09], [-3.04, 1.76, 16.33], [-3.05, 0.03, 17.48], [-1.48, 0.84, 18.66], [-4.57, 4.4, 7.3], [-3.05, 3.52, 9.53], [-4.58, 2.64, 10.69], [-4.58, 4.4, 11.84], [-3.05, 3.52, 14.09], [-4.58, 4.42, 16.34], [-4.57, 2.64, 17.43], [-3.05, 3.47, 18.67], [-6.1, -3.53, 7.3], [-6.1, 3.52, 9.53], [-7.63, 2.64, 10.69], [-6.1, -3.52, 11.84], [-6.1, 3.52, 14.09], [-6.09, -3.54, 16.34], [-7.6, 2.62, 17.49], [-6.04, 3.54, 18.66], [-1.52, 4.4, 7.3], [-6.1, -1.76, 9.53], [-1.52, 2.64, 10.69], [-1.52, 4.4, 11.84], [-6.1, -1.76, 14.09], [-1.54, 4.4, 16.34], [-1.52, 2.63, 17.48], [-6.12, -1.78, 18.61], [-1.52, -0.88, 7.3], [-1.52, 6.17, 9.53], [-3.05, 5.29, 10.69], [-1.52, -0.88, 11.84], [-1.53, 6.17, 14.09], [-1.52, -0.88, 16.33], [-3.08, 5.28, 17.48], [-1.57, 6.15, 18.67], [-0.94, 0.65, 31.1], [-1.95, 1.82, 30.17], [-2.97, 3.0, 29.11], [-2.97, 3.0, 27.14], [-2.98, 3.0, 25.14], [-0.94, 0.65, 24.1], [-1.96, 1.83, 23.11], [-2.01, 1.9, 20.84], [-1.45, 3.29, 31.1], [-2.46, 4.46, 30.17], [-3.48, 5.64, 29.11], [-3.48, 5.64, 27.14], [-3.48, 5.64, 25.13], [-1.45, 3.29, 24.12], [-2.46, 4.47, 23.11], [-2.41, 4.53, 20.83], [-1.96, 5.93, 31.1], [-1.45, -0.82, 30.17], [-2.46, 0.35, 29.11], [-2.47, 0.35, 27.14], [-2.47, 0.36, 25.13], [-1.96, 5.94, 24.1], [-1.45, -0.82, 23.09], [-1.46, -0.83, 20.76], [-5.01, -2.88, 31.1], [-6.02, -1.7, 30.17], [-0.94, 4.76, 29.11], [-0.94, 4.76, 27.14], [-0.94, 4.77, 25.14], [-5.0, -2.88, 24.13], [-6.02, -1.7, 23.17], [-6.01, -1.68, 20.98], [-5.52, -0.23, 31.1], [-6.53, 0.94, 30.17], [-1.45, 7.4, 29.11], [-1.45, 7.4, 27.14], [-1.45, 7.41, 25.13], [-5.52, -0.22, 24.13], [-6.53, 0.94, 23.11], [-6.46, 0.98, 20.84], [-6.03, 2.41, 31.1], [-5.52, -4.35, 30.17], [-0.43, 2.12, 29.11], [-0.43, 2.11, 27.14], [-0.43, 2.11, 25.14], [-6.02, 2.41, 24.1], [-5.52, -4.34, 23.11], [-5.62, -4.32, 20.86], [-2.97, -1.12, 31.1], [-3.99, 0.06, 30.17], [-5.01, 1.23, 29.11], [-5.01, 1.23, 27.14], [-5.0, 1.25, 25.14], [-2.97, -1.11, 24.11], [-3.99, 0.06, 23.12], [-3.95, -0.01, 20.86], [-3.48, 1.53, 31.1], [-4.5, 2.7, 30.17], [-5.52, 3.88, 29.11], [-5.52, 3.88, 27.14], [-5.51, 3.87, 25.14], [-3.48, 1.53, 24.1], [-4.5, 2.71, 23.09], [-4.51, 2.7, 20.78], [-3.99, 4.17, 31.1], [-3.48, -2.58, 30.17], [-4.5, -1.41, 29.11], [-4.5, -1.41, 27.14], [-4.49, -1.4, 25.14], [-3.99, 4.17, 24.11], [-3.48, -2.58, 23.12], [-3.51, -2.67, 20.87]], "relaxed_positions_A": [[-4.57, -0.88, 7.3], [-3.05, -1.76, 9.53], [-4.58, -2.64, 10.69], [-4.58, -0.88, 11.84], [-3.05, -1.76, 14.09], [-4.57, -0.88, 16.35], [-4.56, -2.64, 17.5], [-3.03, -1.7, 18.67], [-6.1, 1.76, 7.3], [-4.58, 0.88, 9.53], [-6.1, -0.0, 10.69], [-6.1, 1.76, 11.84], [-4.58, 0.88, 14.09], [-6.11, 1.75, 16.34], [-6.11, -0.01, 17.5], [-4.62, 0.91, 18.67], [-3.05, 1.76, 7.3], [-1.52, 0.88, 9.53], [-3.05, -0.0, 10.69], [-3.05, 1.76, 11.84], [-1.53, 0.88, 14.09], [-3.04, 1.75, 16.34], [-3.05, 0.02, 17.49], [-1.48, 0.84, 18.67], [-4.57, 4.4, 7.3], [-3.05, 3.52, 9.53], [-4.58, 2.64, 10.69], [-4.58, 4.4, 11.84], [-3.05, 3.52, 14.09], [-4.57, 4.41, 16.35], [-4.57, 2.64, 17.44], [-3.05, 3.48, 18.67], [-6.1, -3.53, 7.3], [-6.1, 3.52, 9.53], [-7.63, 2.64, 10.69], [-6.1, -3.52, 11.84], [-6.1, 3.52, 14.09], [-6.09, -3.54, 16.35], [-7.6, 2.63, 17.5], [-6.04, 3.54, 18.67], [-1.52, 4.4, 7.3], [-6.1, -1.76, 9.53], [-1.52, 2.64, 10.69], [-1.52, 4.4, 11.84], [-6.1, -1.76, 14.09], [-1.53, 4.4, 16.35], [-1.52, 2.63, 17.48], [-6.12, -1.78, 18.63], [-1.52, -0.88, 7.3], [-1.52, 6.17, 9.53], [-3.05, 5.29, 10.69], [-1.52, -0.88, 11.84], [-1.53, 6.17, 14.09], [-1.52, -0.88, 16.34], [-3.07, 5.27, 17.5], [-1.57, 6.15, 18.68], [-0.93, 0.66, 31.19], [-1.95, 1.83, 30.26], [-2.97, 3.01, 29.19], [-2.97, 3.01, 27.22], [-2.98, 3.0, 25.22], [-0.94, 0.65, 24.18], [-1.96, 1.83, 23.18], [-2.0, 1.88, 20.88], [-1.44, 3.3, 31.19], [-2.46, 4.47, 30.26], [-3.48, 5.65, 29.19], [-3.48, 5.65, 27.22], [-3.48, 5.64, 25.21], [-1.45, 3.29, 24.19], [-2.46, 4.47, 23.18], [-2.41, 4.52, 20.88], [-1.95, 5.94, 31.19], [-1.44, -0.81, 30.26], [-2.46, 0.36, 29.19], [-2.46, 0.36, 27.22], [-2.47, 0.36, 25.21], [-1.96, 5.94, 24.17], [-1.45, -0.82, 23.16], [-1.46, -0.82, 20.82], [-5.0, -2.87, 31.19], [-6.02, -1.69, 30.26], [-0.93, 4.77, 29.19], [-0.94, 4.77, 27.22], [-0.94, 4.77, 25.22], [-5.01, -2.87, 24.2], [-6.02, -1.7, 23.23], [-6.01, -1.68, 20.99], [-5.51, -0.22, 31.19], [-6.53, 0.95, 30.26], [-1.44, 7.41, 29.19], [-1.45, 7.41, 27.22], [-1.45, 7.41, 25.21], [-5.52, -0.22, 24.2], [-6.53, 0.95, 23.18], [-6.47, 0.97, 20.87], [-6.02, 2.42, 31.19], [-5.51, -4.34, 30.26], [-0.42, 2.13, 29.19], [-0.43, 2.12, 27.22], [-0.43, 2.12, 25.22], [-6.03, 2.42, 24.17], [-5.52, -4.33, 23.18], [-5.61, -4.31, 20.89], [-2.97, -1.11, 31.19], [-3.99, 0.07, 30.26], [-5.0, 1.24, 29.19], [-5.01, 1.24, 27.22], [-5.01, 1.25, 25.22], [-2.97, -1.11, 24.18], [-3.99, 0.06, 23.18], [-3.96, 0.01, 20.89], [-3.48, 1.54, 31.19], [-4.49, 2.71, 30.26], [-5.51, 3.89, 29.19], [-5.51, 3.89, 27.22], [-5.51, 3.88, 25.22], [-3.48, 1.53, 24.18], [-4.5, 2.71, 23.17], [-4.5, 2.7, 20.84], [-3.99, 4.18, 31.19], [-3.48, -2.57, 30.26], [-4.49, -1.4, 29.19], [-4.5, -1.4, 27.22], [-4.49, -1.4, 25.22], [-3.99, 4.18, 24.18], [-3.48, -2.58, 23.19], [-3.5, -2.66, 20.9]], "largest_force_eV_per_A": 0.036}, "run_times": ["structure search with the learned potential PET-MAD and D3 (128 atoms): 341 s on 16 vCPUs (AMD EPYC).", "r²SCAN+rVV10 relaxation of a slab in our DFT code, 7 runs (56 to 128 atoms): 53 to 213 s each on 16 vCPUs (AMD EPYC, Intel Xeon).", "r²SCAN+rVV10 single point of a slab in our DFT code, 7 runs (56 to 128 atoms): 71 to 734 s each on 16 vCPUs (AMD EPYC, Intel Xeon)."]}